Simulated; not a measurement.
{"formula": "NiCr2S4", "space_group": "C2/m", "property": "effective masses", "method": {"name": "r²SCAN without spin–orbit coupling or phonons, as the bare bands' conductivity masses, averaged over each edge's carriers at 300 K", "program": "The DFT code and BoltzTraP2 26.3.1", "known_error": "We have no test on magnets, whose masses depend strongly on the functional."}, "notes": ["A carrier's mass is the harmonic mean over directions.", "The distance to the next band is the least at one k-point, among the states within 0.1 eV of the edge.", "The moments are held in their order, which a real crystal may have lost at 300 K. Another order, even of nearly the same energy, can halve or double a heavy mass.", "The remaining notes are on the crystal's structure and ground state.", "A non-collinear magnetic order, of which none was calculated, may be lower.", "r²SCAN's large moments can open a gap in a chalcogenide or pnictide of Fe, Co or Ni that is really a metal, as FeSe is, though a real gap may also be over twice as wide.", "r²SCAN can choose the wrong magnetic order, or give one to a crystal that really has none."], "caution": "Some of these results are doubtful; see the notes after them.", "structure": {"cell": {"a": 12.468, "b": 3.445, "c": 5.898, "beta": 116.99}, "sites": [["Ni", "2a", 0, 0, 0], ["Cr", "4i", 0.262, 0, 0.2817], ["S", "4i", 0.1208, 0, 0.4475], ["S", "4i", 0.3656, 0, 0.0214]], "relaxed_in": "r²SCAN", "starting_structure": "a measured one from the Crystallography Open Database"}, "values": {"electron_mass_mₑ": 1.6, "electron_masses_by_direction_mₑ": {"at 2° from a": 1.0, "along b": 1.8, "at 2° from the normal to the ab plane": 3.2}, "electron_density_of_states_mass_mₑ": 1.8, "effective_density_of_conduction_states_at_300_K_per_cm3": 6.1e+19, "distance_to_the_next_conduction_band_of_its_spin_eV": 0.27, "hole_mass_mₑ": 1.3, "hole_masses_by_direction_mₑ": {"along b": 0.62, "at 10° from a": 2.3, "at 10° from the normal to the ab plane": 3.8}, "hole_density_of_states_mass_mₑ": 1.9, "effective_density_of_valence_states_at_300_K_per_cm3": 6.7e+19, "distance_to_the_next_valence_band_of_its_spin_eV": 0.1}, "ground_state": {"method": "r²SCAN", "program": "dft", "energy_above_hull_meV_per_atom": 0, "magnetic_order": "antiferromagnetic", "kind_of_order_is_decided_in_this_method": false}, "notes_on_the_results": {"notes": ["The gap of these bands, 0.44 eV, is well under HSE06's, 1.58, but HSE06 can overstate the gaps of such compounds, so either may be the nearer.", "The real crystal may be a metal, without these band edges.", "The magnetic cell is twice as large as the crystal's primitive cell. That folds the bands, so the next band can be the same one, brought from another wavevector.", "The remaining notes are on the crystal's structure and ground state.", "The magnetic order is undecided, since the lowest states are too close to rank with confidence."]}, "run_times": {"this_property": ["r²SCAN single point with band energies, 6 runs (14 atoms, 225 k-points, spin-polarised): from 24 s (bands at 12 k-points) to 64 s (bands at 320 k-points) on 16 vCPUs, summing to 4.0 min.", "BoltzTraP2, band interpolation and Boltzmann transport (14 atoms, 10 bands, 593 irreducible k-points): 37 s on 4 vCPUs (Intel Xeon).", "Together these used 66 vCPU-minutes."]}}